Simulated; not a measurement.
{"formula": "Hf2NbRh", "space_group": "P4/mmm", "property": "relaxed structure and formation energy", "method": {"name": "r²SCAN", "program": "dft", "known_error": "On alloys and other crystals with few anions or none in our tests, it missed measured formation enthalpies by 0.05 eV per atom and volumes by 1.5% on average. Its competing phases and elements may have used any of our builds. Put on one zero, their energies agreed within 0.13 meV per atom in nine of ten, but about one magnetic run in fifty ended in another state."}, "notes": ["A learned potential took the relaxation's first steps, and DFT finished it. No distortion of lower symmetry was looked for, except any that an order of spins or orbitals brings, so the crystal may be unstable against one.", "The values with spin–orbit coupling rest on a further run, with no atom moved and the spins started along c. All the others leave it out.", "The hull is built from a list of measured and predicted phases of these elements, in the same method. Most of those were relaxed by a learned potential and then loosely by DFT, which in a few left the potential's cell as it was.", "In our tests the cohesive energies of 22 transition metals missed by 0.4 eV per atom on average, and a compound carries its elements' errors in proportion.", "The states at the Fermi level are averaged over about 0.1 eV.", "The formation energy is relative to hcp Hf, bcc Nb and fcc Rh.", "Our list of phases has no other structure of this formula, so none was compared."], "caution": "Some of these results are doubtful; see the notes after them.", "values": {"formation_energy_eV_per_atom": -0.46, "energy_above_hull_meV_per_atom": 32, "cohesive_energy_eV_per_atom": 6.61, "band_gap_eV": 0.0, "states_at_fermi_level_per_eV_per_atom": 0.87, "unenhanced_sommerfeld_coefficient_mJ_per_K2_per_mol_of_atoms": 2.04, "density_g_per_cm3": 12.43, "volume_Å3_per_atom": 18.47, "magnetic_order": "antiferromagnetic", "kind_of_order_is_decided_in_this_method": false, "net_moment_μB_per_formula_unit": 0.0, "formation_energy_with_spin_orbit_eV_per_atom": -0.465, "band_gap_with_spin_orbit_eV": 0.0, "states_at_fermi_level_with_spin_orbit_per_eV_per_atom": 0.88, "dimensions_of_bonding": 3, "is_polar": false, "nearest_neighbours_Å": {"Hf–Rh": 2.83, "Hf–Nb": 2.95}, "neighbours": {"Hf": "4 Rh at 2.83 Å, 4 Nb at 2.95 Å and 6 Hf (1 at 3.25, 4 at 3.27 and 1 at 3.65 Å)", "Nb": "8 Hf at 2.95 Å and 4 Nb at 3.27 Å", "Rh": "8 Hf at 2.83 Å and 4 Rh at 3.27 Å"}, "shortest_distances_of_other_pairs_Å": {"Nb–Rh": 3.45}, "lowest_mixture_of_other_formulas": [{"formula": "Hf2Nb2Rh", "space_group": "I4/mmm", "share_of_atoms": 0.625, "formation_energy_eV_per_atom": -0.403, "structure_is_from": "Alexandria"}, {"formula": "Hf2Rh", "space_group": "Fd-3m", "share_of_atoms": 0.375, "formation_energy_eV_per_atom": -0.639, "structure_is_from": "the Materials Project"}], "energy_above_that_mixture_meV_per_atom": 32}, "structure": {"cell": {"a": 3.273, "c": 6.895}, "sites": [["Hf", "2g", 0, 0, 0.2645], ["Nb", "1c", 0.5, 0.5, 0], ["Rh", "1d", 0.5, 0.5, 0.5]], "relaxed_in": "r²SCAN", "before_relaxation": {"source": "a calculated one from the Alexandria database", "space_group": "P4/mmm", "cell": {"a": 3.294, "c": 6.895}, "sites": [["Hf", "2g", 0, 0, 0.2637], ["Nb", "1c", 0.5, 0.5, 0], ["Rh", "1d", 0.5, 0.5, 0.5]]}}, "notes_on_the_results": {"notes": ["The magnetic order is undecided, since the lowest states are too close to rank with confidence. DFT often gives a metal weak moments that the real one lacks, so this one's may not be real."]}, "run_times": {"relaxation_and_ground_state": ["The learned potential PET-MAD, first guess at the structure, which DFT may not use (4 atoms): 11 s on 4 vCPUs (AMD EPYC).", "r²SCAN single point, 14 runs: from 6 s (4 atoms, 432 k-points, light settings) to 25 s (8 atoms, 216 k-points, spin-polarised, light settings) on 4 vCPUs (AMD EPYC), summing to 2.6 min.", "r²SCAN single point (8 atoms, 1,400 k-points, spin-polarised): 27 s on 16 vCPUs (AMD EPYC).", "r²SCAN relaxation (4 atoms, 486 k-points, 4 steps): 10 s on 4 vCPUs (AMD EPYC).", "r²SCAN relaxation, 2 runs: 12 s (4 atoms, 2,800 k-points, 5 steps) and 40 s (8 atoms, 1,400 k-points, spin-polarised, 4 steps) on 16 vCPUs (AMD EPYC).", "r²SCAN single point with band energies (8 atoms, 1,400 k-points, bands at 157 k-points, spin-polarised): 34 s on 16 vCPUs (AMD EPYC).", "r²SCAN single point with density of states (8 atoms, 245 k-points, 1,960-point k-mesh for the density of states, spin-polarised): 13 s on 16 vCPUs (AMD EPYC).", "r²SCAN+SOC single point with density of states (8 atoms, 245 k-points, 1,960-point k-mesh for the density of states): 49 s on 16 vCPUs (AMD EPYC).", "Together these used 59 vCPU-minutes."]}}